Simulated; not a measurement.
{"formula": "La5Ni2Au", "space_group": "I4/mcm", "property": "orbital make-up of the electronic states", "method": {"name": "r²SCAN, with Löwdin's projections of the states", "program": "our DFT code", "known_error": "In our tests on 61 crystals, our DFT code and VASP agreed within 0.05 eV on a centre and 1 point on a share nine times in ten, but another choice of orbitals often changes a share by 10 to 60% of itself, and typically moves a centre by 0.1 eV, or by 0.3 for an early metal's d and 0.7 for a metal's p."}, "notes": ["Our DFT code projects the states on free atoms' orbitals, made orthogonal by Löwdin's method, and our own script averages over energy, so counts and shares are approximate.", "A shell's centre is the mean energy of the middle 80% of its filled states, over all its element's atoms, and its marks are the means around their 10% and 90% points. Its count includes its share of the bonds, so a formally empty shell has one too.", "Energies are from the Fermi level, and states are counted down to −12 eV, or −17 for La 5d. A shell may have gaps between its marks, so its centre is a mean and needn't be a level. Weight in a distant band can pull a mark far out, and the centre too.", "Densities of states are of both spins, and are converged to about 5%, except beside narrow peaks and in dips. Those at the Fermi level are averaged over about 0.1 eV, so beside a steep edge they take in its tail.", "The rest of the states lies in shells that aren't named, such as most elements' outer s, or in no orbital, as between the atoms. Most metals' empty p shells aren't projected on, so their neighbours' counts and shares take in part of that weight.", "The d shell of La is wide enough to take in part of the neighbours' states, so its weight in the filled states and at the Fermi level can be too high.", "The f shell of La is empty in the free atom, so its count is mixed in from other states, and its weight in the filled states and at the Fermi level depends much on the projection.", "These states are calculated without spin–orbit coupling, which would split Au 5d."], "caution": "The crystal's structure or ground state is in some doubt; see the notes after the results.", "values": {"filled_shells": {"La 5d": {"electrons_per_atom": 2.3, "centre_eV": -1.55, "lower_mark_eV": -4.0, "upper_mark_eV": -0.2}, "La 4f": {"electrons_per_atom": 0.2, "centre_eV": -1.32, "lower_mark_eV": -3.5, "upper_mark_eV": -0.2}, "Ni 3d": {"electrons_per_atom": 8.8, "centre_eV": -1.96, "lower_mark_eV": -2.4, "upper_mark_eV": -1.3}, "Au 5d": {"electrons_per_atom": 9.5, "centre_eV": -4.74, "lower_mark_eV": -4.9, "upper_mark_eV": -4.6}}, "states_at_the_fermi_level_per_eV_per_atom": 0.89, "mean_states_per_eV_per_atom_in_ranges_from_the_fermi_level": {"−1.5 to 0 eV": 0.88, "−0.3 to 0 eV": 1.05, "0 to 0.3 eV": 0.93, "0 to 1.5 eV": 1.35}, "shares_at_the_fermi_level_percent": {"La 5d": 69, "Ni 3d": 9, "La 4f": 7, "Au 5d": 1, "the rest": 14}, "states_at_the_fermi_level_per_eV_per_atom_of_its_element": {"La 5d": 0.98, "La 4f": 0.11, "Ni 3d": 0.3, "Au 5d": 0.079}}, "structure": {"cell": {"a": 8.047, "c": 13.295}, "sites": [["La", "4c", 0, 0, 0], ["La", "16l", 0.1607, 0.6607, 0.139], ["Ni", "8h", 0.382, 0.882, 0], ["Au", "4a", 0, 0, 0.25]], "relaxed_in": "r²SCAN", "starting_structure": "a calculated one from the Alexandria database"}, "ground_state": {"method": "r²SCAN", "program": "our DFT code", "energy_above_hull_meV_per_atom": 23, "magnetic_order": "ferromagnetic"}, "notes_on_the_results": {"notes": ["Within 1.5 eV of the Fermi level the density of states, per eV and atom and averaged over about 0.1 eV, is highest (1.77) at +0.80 eV. Within 1.5 eV of the Fermi level it is lowest (0.56) at −1.30 eV.", "The remaining notes are on the crystal's structure and ground state.", "DFT often gives a metal weak moments that the real one lacks, so this one's may not be real."]}, "run_times": {"this_property": ["Our DFT code, r²SCAN single point with density of states (16 atoms, 6×6×6 k-mesh, 10×10×10 k-mesh for the density of states, spin-polarised): 3.7 min on 16 vCPUs (Intel Xeon)."]}}